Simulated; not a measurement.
{"formula": "CaAl2Te4", "space_group": "I422", "property": "band gap", "method": {"name": "HSE06, without phonons or spin–orbit coupling, but for the values that name the coupling", "program": "dft", "known_error": "In our tests on 150 semiconductors to which it gave 1 to 4 eV, HSE06 missed the measured gap by 0.3 eV on average, and was up to about 1 eV too narrow in ionic ones."}, "notes": ["The change that spin–orbit coupling makes to the gap is from HSE06 made self-consistent with it.", "In our tests on 16 gaps under 4 eV, HSE06 with the coupling was 0.2 eV narrower than measured on average, and it can be 1 eV narrower in an ionic crystal.", "Coordinates of k are in the reciprocal axes of the conventional cell."], "structure": {"cell": {"a": 8.105, "c": 6.676}, "sites": [["Ca", "2a", 0, 0, 0], ["Al", "4c", 0, 0.5, 0], ["Te", "8j", 0.177, 0.677, 0.25]], "relaxed_in": "r²SCAN+rVV10", "starting_structure": "a calculated one from the Alexandria database"}, "values": {"band_gap_eV": 2.06, "gap_type": "indirect", "valence_top_at": "Γ", "conduction_bottom_at": "zone-boundary point k = (1, 0, 0)", "least_direct_gap_eV": 2.17, "least_direct_gap_at": "zone-boundary point k = (1, 0, 0)", "band_gap_with_spin_orbit_eV": 1.86, "least_direct_gap_with_spin_orbit_eV": 2.16}, "ground_state": {"method": "r²SCAN+rVV10", "program": "dft", "energy_above_hull_meV_per_atom": 27, "band_gap_eV": 1.74, "band_gap_with_spin_orbit_eV": 1.58, "magnetic_order": "none"}, "notes_on_the_results": {"notes": ["The remaining notes are on the crystal's structure and ground state.", "Another structure of this formula, one built by analogy with a form of BaAl₂Te₄, in space group P4/nbm, lies 19 meV per atom below the crystal."]}, "run_times": {"this_property": ["HSE06 single point with band energies, 2 runs (7 atoms): 8 s (3×3×3 k-mesh, bands at 1 k-point) and 19 s (45 k-points, bands at 5 k-points) on 16 vCPUs (AMD EPYC).", "HSE06+SOC single point with band energies (7 atoms, 3×3×3 k-mesh, bands at 1 k-point): 37 s on 16 vCPUs (AMD EPYC).", "Together these used 17 vCPU-minutes."]}}